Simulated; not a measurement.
{"formula": "LaPd5Si2", "space_group": "Immm", "property": "surface energy and work function", "of": {"face": "(0 1 1)", "terminations": ["La, with Pd at 0.87 Å beneath it as cut", "Pd, with Si at 0.61 Å beneath it as cut"]}, "method": {"name": "r²SCAN on a slab", "program": "dft", "known_error": "In our r²SCAN tests, work functions were 0.2 eV too low on average and up to 0.7 (37 faces of 16 crystals), and five elements' mean surface energies within 21% of measurement; compounds' are untested."}, "notes": ["The surface stress is rough: in our test on one face of a metal, it went from 0.8 to 1.9 N/m with the mesh and the thickness.", "The cut breaks 29.4 La–Pd (3.28 to 3.66 Å), 8.4 La–Si (3.21 Å), 8.4 Pd–Pd (2.84 Å) and 8.4 Pd–Si (2.38 Å) bonds per nm², for the two new faces together.", "The slab's two sides differ, so its energy and stress are their means, and any pair of numbers is in the order of the terminations.", "The slab is bare and stoichiometric. A learned potential (PET-OMat) chose its cut and starting positions, from which r²SCAN relaxed it, with its middle held. A reconstruction may have been missed, and no other thickness was tried."], "structure": {"cell": {"a": 3.95, "b": 7.029, "c": 9.798}, "sites": [["La", "2a", 0, 0, 0], ["Pd", "2d", 0.5, 0, 0.5], ["Pd", "8l", 0, 0.1948, 0.3466], ["Si", "4j", 0.5, 0, 0.2587]], "relaxed_in": "r²SCAN", "starting_structure": "a calculated one from the Open Quantum Materials Database", "slab": {"atoms": 24, "thickness_A": 17.1, "surface_cell": {"a": 3.95, "b": 6.34, "gamma": 71.9}}}, "values": {"mean_surface_energy_J_per_m2": 1.66, "work_function_eV": [2.59, 4.39], "mean_tensile_surface_stress_averaged_over_directions_N_per_m": 1.4, "outer_atoms_move_out_from_slab_middle_A": [{"La": -0.39}, {"Pd": -0.1}]}, "ground_state": {"method": "r²SCAN", "program": "dft", "energy_above_hull_meV_per_atom": 26, "magnetic_order": "none"}, "notes_on_the_results": {"notes": ["Another cut of this face gives 1.67 J/m²."]}, "run_times": {"this_property": ["The learned potential PET-OMat, first guess at the structure, which DFT may not use (8 atoms): 10 s on 4 vCPUs (AMD EPYC).", "The learned potential PET-OMat, screening and relaxations of candidate slabs, 3 runs (at most 112 atoms): from 34 s (1 face) to 3.8 min (13 faces) on 16 vCPUs, summing to 5.3 min.", "r²SCAN relaxation in a fixed cell, 4 runs (cell with vacuum, 5 steps): from 42 s (40 atoms, 36 k-points) to 1.7 min (24 atoms, 60 k-points) on 16 vCPUs, summing to 4.0 min.", "r²SCAN single point, 8 runs: from 14 s (8 atoms, 1,664 k-points) to 1.7 min (24 atoms, 196 k-points, cell with vacuum) on 16 vCPUs, summing to 8.0 min.", "Together these used 4.6 vCPU-hours.", "These runs were for 4 cuts of its faces together."]}}